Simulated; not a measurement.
{"formula": "Pd3Se", "space_group": "Cmcm", "property": "relaxed structure and formation energy", "method": {"name": "r²SCAN", "program": "dft", "known_error": "On compounds other than oxides and halides in our tests, it missed measured formation enthalpies by 0.06 eV per atom and volumes by 1.6% on average. Its competing phases and elements may have used one too. Put on one zero, their energies agreed within 0.13 meV per atom in nine of ten, but about one magnetic run in fifty ended in another state."}, "notes": ["A learned potential took the relaxation's first steps, and DFT finished it. No distortion of lower symmetry was looked for, except any that an order of spins or orbitals brings, so the crystal may be unstable against one.", "The hull is built from a list of measured and predicted phases of these elements, in the same method. Most of those were relaxed by a learned potential and then loosely by DFT, which in a few left the potential's cell as it was.", "In our tests the cohesive energies of 22 transition metals missed by 0.4 eV per atom on average, and a compound carries its elements' errors in proportion.", "The states at the Fermi level are averaged over about 0.1 eV.", "A label such as Pd1 counts that element's sites, in the structure's order.", "The formation energy is relative to fcc Pd (ferromagnetic in r²SCAN, unlike the real metal; the moments lower it by about 10 meV per atom) and trigonal Se.", "Our list of phases has no other structure of this formula, so none was compared."], "structure": {"cell": {"a": 7.689, "b": 5.586, "c": 6.205}, "sites": [["Pd", "4a", 0, 0, 0], ["Pd", "8g", 0.1978, 0.3225, 0.25], ["Se", "4c", 0, 0.6691, 0.25]], "relaxed_in": "r²SCAN", "before_relaxation": {"source": "a calculated one from the Alexandria database", "space_group": "Cmcm", "cell": {"a": 7.797, "b": 5.692, "c": 6.092}, "sites": [["Pd", "4a", 0, 0, 0], ["Pd", "8g", 0.1991, 0.3246, 0.25], ["Se", "4c", 0, 0.6664, 0.25]]}}, "values": {"formation_energy_eV_per_atom": -0.193, "energy_above_hull_meV_per_atom": 20, "cohesive_energy_eV_per_atom": 3.9, "band_gap_eV": 0.0, "states_at_fermi_level_per_eV_per_atom": 0.26, "unenhanced_sommerfeld_coefficient_mJ_per_K2_per_mol_of_atoms": 0.61, "density_g_per_cm3": 9.93, "volume_Å3_per_atom": 16.66, "magnetic_order": "none", "dimensions_of_bonding": 3, "is_polar": false, "nearest_neighbours_Å": {"Pd–Se": 2.41}, "neighbours": {"Pd1": "2 Se at 2.41 Å (180° apart) and 8 Pd (4 at 2.82 and 4 at 2.96 Å)", "Pd2": "2 Se at 2.46 and 2.48 Å (148° apart) and 7 Pd at 2.82 to 3.04 Å", "Se": "6 Pd (2 at 2.41, 2 at 2.46 and 2 at 2.48 Å)"}, "lowest_mixture_of_other_formulas": [{"formula": "Pd4Se", "space_group": "P-42_1c", "share_of_atoms": 0.694, "formation_energy_eV_per_atom": -0.174, "structure_is_from": "the Materials Project"}, {"formula": "Pd7Se4", "space_group": "P2_12_12", "share_of_atoms": 0.306, "formation_energy_eV_per_atom": -0.302, "structure_is_from": "the Materials Project"}], "energy_above_that_mixture_meV_per_atom": 20}, "notes_on_the_results": {"notes": ["The relaxed crystal is itself among the listed phases, one built by analogy with a form of Pd₃S.", "No lower state came from starting with parallel spins.", "Its electrons could fill whole bands, but these overlap the next by at least 0.87 eV."]}, "run_times": {"relaxation_and_ground_state": ["The learned potential PET-MAD, first guess at the structure, which DFT may not use (8 atoms): 11 s on 4 vCPUs (AMD EPYC).", "r²SCAN single point, 5 runs (8 atoms): from 8 s (72 k-points, spin-polarised) to 20 s (320 k-points, spin-polarised, light settings) on 4 vCPUs (AMD EPYC), summing to 72 s.", "r²SCAN relaxation (8 atoms, 320 k-points, 6 steps): 9 s on 16 vCPUs (AMD EPYC).", "r²SCAN single point with band energies (8 atoms, 320 k-points, bands at 256 k-points): 8 s on 16 vCPUs (AMD EPYC).", "Together these used 10 vCPU-minutes."]}}